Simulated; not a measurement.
{"film": "Ru", "face": "Ru(0001)", "precursor": "Ru(CH2CHCH2)2(cod)", "co_reactants": ["N2O"], "abbreviations": {"cod": "1,5-cyclooctadiene, C8H12"}, "about": "A calculated cycle of thermal atomic layer deposition (ALD), in growth on one face of the film itself, so it says nothing of nucleation on another material. Its values are calculated, and use a measurement only where they say so. The precursor and the process may never have been tried, and volatility wasn't calculated. * marks an adsorbed species, (g) a gas and (s) a solid. Formulas show which atoms are joined, and no multiple bonds.", "caveat": "In rev-vdW-DF2's tests of this slab with Cl, CO and an adatom, a finer k-mesh than the energies' moved an energy of adsorption by up to 0.01 eV (0.5%), a wider cell (where the site was the same) by 0.01 eV (0.6%), and more held layers by 0.07 eV (3.3%), where the percentages are of those energies' mean size.", "series": ["Thermal ALD on Ru(0001) with N2O, in which the metal's precursor changes", "Thermal ALD on Ru(0001) from Ru(CH2CHCH2)2(cod), in which the co-reactant changes", "Thermal ALD from Ru(CH2CHCH2)2(cod) and N2O, in which the film or its face changes"], "conditions": "Ru(CH2CHCH2)2(cod) at 10 Pa for 2 s, then N2O at 100 Pa for 10 s, each followed by 5 s in vacuum.", "method": {"slab": "The slab was cut from the crystal at rev-vdW-DF2's lattice (a = 2.711, c = 4.276 Å), and is 6.4 Å thick, with its lowest 50% of atoms held.", "dft": "Plane-wave PAW DFT in our DFT code. Each adsorbed fragment and each step was calculated alone on a slab about 11 to 14 Å wide. Learned potentials proposed poses and paths, and rev-vdW-DF2 gave the structures and the adsorbates' harmonic vibrations. r²SCAN+rVV10, optB88-vdW and RPBE are single points on those. optB88-vdW is close kin to rev-vdW-DF2, so their agreement shows little. RPBE has no dispersion, and can leave a molecule unbound on those structures, which acts as a false barrier to its landing, so its kinetics means little for bulky precursors.", "network": "The steps were listed by rule: the loss of each ligand, the scissions of small fragments, chosen transfers of H and of ligands, and the ways to volatile products. A step outside that list may be faster. A metal complex or silane that any of our cycles doses is taken only in the pose in which it lands, even where a step makes it on the face. Some have a form that is lower by 0.2 to about 2 eV, so such a step can be far too slow. A larger ligand breaks down only by the one or two routes that a rough search with the learned potential PET-MAD found easiest, and takes H in one order. That choice matters: for one Ru precursor, adding other cycles' carbon fragments cut the growth 7 to 600 times, and the precursor's own deposition thousands of times.", "rates": "Harmonic transition-state theory, on the adsorbates' own modes less a saddle's lowest, with those under 50 cm⁻¹ raised to that, and ideal gases with their full entropy. There's no tunnelling, and equivalent paths count once. Diffusion and a molecule's landing in its adsorbed state are assumed to have no barrier. An atom joins or leaves a solid, with no barrier, as a bare adatom. On a flat face a lone one usually lies well above the solid, so the last ligand may leave more easily at a real step or island. A metal atom can also do so with one of the face's O, as at a kink, and in a further run with one halogen. Either can give etching, which may or may not be real. Where DFT's layers of a compound film's own elements, or of Al or Zn, gather into islands, atoms also pass straight between those and the solids, which can speed etching as well as growth, though a step's values are a lone adatom's. Other atoms first have to leave theirs.", "simulation": "Our own mean-field rate equations, with 15 sites a nm² and nothing fitted to measurements, ran from the clean face for up to 100 cycles. Residues can go on building up for thousands, so even a growth that isn't marked as still changing may later fall, or stop. By-products never return, one with a metal, Si or B but no C or H leaves no faster than its vapour pressure in that functional allows (where it isn't also a reactant, and the calculated solids and 100 Pa of O2 can make it up; RPBE's is often many powers of ten above the others', and can give false etching), and the face keeps its structure. In a cycle, residues stay on top and block the face, and a solid that their chemical potentials favour is only noted. The precursor was also run by itself, on the steps that all its cycles on this face share, and once more with its metal's carbides, nitrides, oxides and phosphides free to grow and one atomic layer of the film within reach. Any carbon of its own can also become graphite, with no barrier, in a third such run, and in no other. In those three its own O, and its N except on a nitride, are crowded as its other fragments are. No other solid has a surface of its own, so the model can miss the growth of an oxide that ends a real window. The cycles ended sooner only where they repeated exactly, or were very slow to integrate. Any others are marked as still changing if their deposit varied by over 5% plus 0.005 atoms a nm² in the last 30, unless they swing. A swing's mean can depend on the time steps. Bare foreign adatoms that are under 1e-20 a site name no solid, unless the face also holds islands of them, or bare carbon chains.", "crowding": "A fragment's binding weakens as in DFT's layers of it, or of one with the same two or more atoms other than H, and steeply beyond the densest, which a small cell can make too sharp for a large ligand. Any other, and NH3, is raised by the layer's spreading pressure times its van der Waals footprint, and if it's volatile by at most its binding. Any attraction in DFT's layers is left out, unless single atoms gather into islands. A gas with a calculated vapour pressure counts as volatile above 1e-4 Pa, a sharp switch that can itself start or stop the growth. Only this cycle's own layers lend their curves, so another cycle on this face may crowd the same fragment differently. A molecule that may lie on top of the layer takes almost no room, so one that evaporates slowly can pile up past a layer. A metal complex's saddle is raised as its reactants are, and any other by the mean of its two sides. There are no hydrogen bonds between unlike species, so NH3 and H2O are hindered too much. In 5678 of our rev-vdW-DF2 calculations of a fragment or a saddle in a layer of another, made after this rule was chosen, the mean rise was 0.52 eV, and 0.80 eV by this rule, whose mean error was 0.50 eV (77% of the rises' mean size). 40% of those layers were of O, CO, Cl or F, and 75% on pure metals. A full layer can jam, since a step's products need their whole size in it, which can give a false lack of growth. Growth can be very sensitive to those sizes: making one residue 7% smaller cut one cycle's a hundredfold, and giving fragments that differ only in H their own sizes, in place of one, moved some onsets by over 200 K, in several functionals alike. The model also assumes that H crowds only H, that bare metal atoms crowd only each other, that a co-reactant's own O, N, halogen, Si, B, Al or Zn species crowd only each other (but for O beside a halide or oxide precursor), and that all the rest crowd each other. In DFT's layers those groups do crowd each other. The assumption stands in for a real layer's defects and for reactions on top of it, so the groups' amounts can add up to more than a real face holds. One further run has a single group. Where a layer was calculated in two cells, and its lone fragment binds more strongly in the wider one than in the narrower, that gain is left out, as is any smaller repulsion."}, "checks_against_measurements": ["This model missed our pass mark against published processes (70% of each outcome right, and temperatures within 50 K, better than guessing their median and 75% in order). So did an earlier version, whose cases guided its changes. It ran at its own doses, on flat faces, and is fitted to no case, but wasn't built blind to any. Growth counted, self-limited or not, at any temperature that the paper tried, unless one foreign solid stayed favoured. The figures are rev-vdW-DF2's. Its new cases are too few for a pass. Of 6 processes that grew the metal, it grew it in 3, but all of those are just old cases with one more dose. In 6 that grew an oxide or a nitride, it grew no metal, but nothing else either. For 7 precursors, its temperatures of decomposition were a mean 219 K from the published ones (42% of the absolute temperature; +162 K with its sign), or 120 K (23%; +40 K) if their carbon can become graphite, against 85 K for guessing their median. Many of the published ones are only upper bounds, and one is disputed. On the old cases, which are no test of the changes, it grew the metal in 19 of the 24 that did (RPBE in 4, and rev-vdW-DF2 in 2 if every adsorbate crowds every other), and wrongly in 3 of the 11 that didn't. It was off by 78 K (16%; +58 K) in 18 lowest reported temperatures of growth, against 47 K for guessing, and by 267 K (50%; +255 K) in 8 of decomposition, or 126 K (24%; +37 K) with graphite, against 86 K. Temperatures outside 50 to 650 °C count as those ends, and without graphite 9 of the 15 precursors didn't decompose below 650 °C. Most of the processes that grew the metal burn the ligands of Ru, Rh or Ir, and none confirms the model's growth from a chloride, or of a silicide or an aluminide.", "Against the tabulated enthalpies of 26 whole reactions of 12 precursors (halides, carbonyls and RuO₄), for each molecule of precursor, the mean absolute error was 1.57 eV (47% of the mean size) in rev-vdW-DF2, 1.59 (47%) in r²SCAN+rVV10, 1.94 (57%) in optB88-vdW and 1.76 (52%) in RPBE. Every one was too far uphill in every method, so the methods' spread doesn't show this error. VASP repeated three of them in all but RPBE, and was a further 0.05 to 0.36 eV uphill (2% to 13% of the error). In rev-vdW-DF2, 93 differences between them of over 0.3 eV (5.1 on average) were 15% off, and 95% had the right sign. So rev-vdW-DF2 missed our pass mark (0.5 eV and 15%). For 3 that burn two precursors' ligands, the mean absolute error was 5.53 eV (8.9% of the mean size) in rev-vdW-DF2, 4.46 (7.1%) in r²SCAN+rVV10, 5.67 (9.1%) in optB88-vdW and 4.88 (7.8%) in RPBE. So rev-vdW-DF2 missed our pass mark (the same).", "Against 15 barriers of small molecules on Ru, Rh, Ir and NiAl, derived from measurements (three are those of functionals that match molecular beams, one of them RPBE), the mean absolute error was 0.41 eV (46% of the mean size) in rev-vdW-DF2, 0.50 (55%) in r²SCAN+rVV10, 0.35 (39%) in optB88-vdW and 0.16 (18%) in RPBE. On average rev-vdW-DF2 put the 7 from the gas 0.56 eV (77%) too low, the 5 splittings on the surface 0.29 eV (31%) too low and the 3 recombinations 0.28 eV (22%) too high. In rev-vdW-DF2, 29 differences between them of over 0.2 eV (0.87 on average) were 58% off, and 86% had the right sign. So rev-vdW-DF2 missed our pass mark (0.2 eV and 25%, with differences under 50% off and 85% right in sign). RPBE met it. Trends between faces are barely tested. No measured case had a halogen, a precursor or a large ligand, or was on Mo or a silicide.", "Against 9 binding energies of H, O and small molecules on Ru, Rh and Ir, derived from measurements, the mean absolute error was 0.33 eV (29% of the mean size) in rev-vdW-DF2, 0.49 (43%) in r²SCAN+rVV10, 0.33 (29%) in optB88-vdW and 0.29 (25%) in RPBE. In rev-vdW-DF2, all of them were too strong. RPBE's error is mostly that of NH₃ and two alkanes, which it binds too weakly or not at all. In rev-vdW-DF2, 7 differences between them of over 0.2 eV (0.61 on average) were 25% off, and 100% had the right sign. So rev-vdW-DF2 missed our pass mark (0.2 eV and 25%, with differences under 50% off and 85% right in sign). Trends between faces are barely tested. No measured case had a halogen, a precursor or a large ligand, or was on Mo or a compound."], "this_network": {"fragments": 125, "steps": {"with a saddle": 224, "with no saddle on their lowest proposed path": 3, "with an estimated top": 6}, "layers": 18}, "how_steps_are_given": "Each functional's list is the reaction energy and the barrier (electronic, in eV), and log10 of the rate constant per second at 200, 300 and 400 °C. All are for the bare face, and count from reactants that lie apart, so crowding changes them. A rate is the constant times each reactant's coverage, and a landing's is for one site at its dose's pressure. The bonds and the prefactor are rev-vdW-DF2's, and the prefactor goes with the electronic barrier at 300 °C. The lists of fastest steps rank only scissions, chosen transfers and desorption, and not additions or most other reverse steps, which may be faster.", "cycle": {"simulation": "rev-vdW-DF2's at 375 °C", "outcome": "self-limited growth", "its last cycle's balance for each Ru atom, to two figures, without traces but with side reactions, which an endless supply of gas can make huge": "Ru(CH2CHCH2)2(cod)(g) + 26 N2O(g) → Ru(s) + 12 CO2(g) + 0.35 HCN(g) + 1.9 CO(g) + 10 H2(g) + 26 N2(g) + 0.35 NO(g) + 0.31 H2O(g)", "route": "One closed route along that cycle's net flows, for one unit of Ru. Others run beside it, so its net reaction needn't be the balance.", "net": {"reaction": "Ru(CH2CHCH2)2(cod)(g) + 28 N2O(g) → Ru(s) + 14 CO2(g) + 11 H2(g) + 28 N2(g)", "electronic energy, and free energy at 200, 300 and 400 °C with each gas at 1 bar, in eV": {"rev-vdW-DF2": [-62.49, -81.96, -85.34, -88.8], "r²SCAN+rVV10": [-64.82, -84.3, -87.68, -91.13], "optB88-vdW": [-65.21, -84.69, -88.07, -91.53], "RPBE": [-66.01, -85.49, -88.87, -92.33]}, "agreement": "The functionals agree on the sign at 300 °C, where they differ by up to 3.53 eV, or 4% of its mean size.", "by_other_methods": {"about": "Enthalpy at 298 K, partly from measurement. The gases and the solid's free atoms are in each method, in Gaussians, with rev-vdW-DF2's vibrations. The atoms condense by their elements' measured enthalpies of sublimation (CRC Handbook, 2000), and a compound forms from its elements in rev-vdW-DF2. It has no spin–orbit coupling, whose lowering of a heavy atom would put deposition further downhill. No rate or simulation uses it. Against the tabulated enthalpies of 12 reductions of gaseous halides and oxides by H₂, the mean absolute error was 0.46 eV (20% of the mean size) in ωB97M-V, 0.55 (23%) in ωB97M(2) and 0.35 (15%) in CCSD(T). So ωB97M-V missed our pass mark (0.5 eV and 15%). On the 26 reactions by which the slabs' methods were checked, the mean absolute error was 0.72 eV (21% of the mean size) in ωB97M-V, 0.85 (25%) in ωB97M(2) and 0.32 (9.4%) in CCSD(T). On the 3 that burn ligands, the mean absolute error was 1.68 eV (2.7% of the mean size) in ωB97M-V, 1.68 (2.7%) in ωB97M(2) and 0.32 (2.1%) in CCSD(T) (on the 1 that gave a value). No scored case had Rh or Ir.", "enthalpy_at_25_°C_eV": {"CCSD(T)": -83.94, "ωB97M-V": -84.15, "ωB97M(2)": -82.59}}}, "doses": [{"dose": "Ru(CH2CHCH2)2(cod)", "sum": "Ru(CH2CHCH2)2(cod)(g) → Ru(s) + 2 CCHCHC* + 9 H2(g) + 6 C*", "steps": [{"step": "Ru(CH2CHCH2)2(cod)(g) → Ru(CH2CHCH2)2(cod)*", "rev-vdW-DF2": [-1.47, 0.0, 3.7, 3.6, 3.6], "r²SCAN+rVV10": [-1.88, 0.0, 3.7, 3.6, 3.6], "optB88-vdW": [-1.45, 0.0, 3.7, 3.6, 3.6], "RPBE": [0.48, 0.48, -5.5, -4.6, -4.0]}, {"step": "Ru(CH2CHCH2)2(cod)* → Ru(CH2CHCH2)(CH2CHCH)(cod)* + H*", "rev-vdW-DF2": [-2.58, 0.21, 11.8, 12.0, 12.2], "r²SCAN+rVV10": [-2.92, 0.23, 11.6, 11.8, 12.0], "optB88-vdW": [-2.2, 0.25, 11.3, 11.6, 11.8], "RPBE": [-1.27, 0.24, 11.5, 11.7, 11.9], "bonds_at_the_saddle": "C–H 1.54 Å", "log10_prefactor": 13.8}, {"step": "Ru(CH2CHCH2)(CH2CHCH)(cod)* → Ru(CH2CHCH2)(cod)* + CH2CHCH*", "rev-vdW-DF2": [-0.14, 0.71, 6.0, 7.4, 8.3], "r²SCAN+rVV10": [-0.21, 0.73, 5.7, 7.2, 8.2], "optB88-vdW": [-0.05, 0.67, 6.4, 7.7, 8.6], "RPBE": [-0.31, 0.48, 8.5, 9.4, 10.1], "bonds_at_the_saddle": "Ru–C 2.96 Å", "log10_prefactor": 13.6}, {"step": "Ru(CH2CHCH2)(cod)* → Ru(cod)* + CH2CHCH2*", "rev-vdW-DF2": [-0.22, 0.23, 11.2, 11.7, 12.0], "r²SCAN+rVV10": [-0.25, 0.27, 10.8, 11.3, 11.7], "optB88-vdW": [-0.23, 0.16, 12.0, 12.3, 12.5], "RPBE": [-0.41, 0.08, 12.8, 13.0, 13.1], "bonds_at_the_saddle": "Ru–C 3.07 Å", "log10_prefactor": 13.7}, {"step": "Ru(cod)* → Ru(cyclo[CCH2CH2CHCHCH2CH2CH])* + H*", "rev-vdW-DF2": [-0.49, 0.21, 11.7, 11.9, 12.0], "r²SCAN+rVV10": [-0.56, 0.21, 11.7, 11.9, 12.0], "optB88-vdW": [-0.36, 0.32, 10.6, 11.0, 11.2], "RPBE": [-0.09, 0.35, 10.3, 10.7, 11.0], "bonds_at_the_saddle": "C–H 1.53 Å", "log10_prefactor": 13.7}, {"step": "Ru(cyclo[CCH2CH2CHCHCH2CH2CH])* → Ru* + cyclo[CCH2CH2CHCHCH2CH2CH]*", "note": "Its top isn't a converged saddle, but is held where a learned potential's was.", "rev-vdW-DF2": [-0.08, 1.02, 2.7, 4.5, 5.8], "r²SCAN+rVV10": [-0.18, 1.01, 2.8, 4.5, 5.8], "optB88-vdW": [0.08, 1.02, 2.7, 4.5, 5.8], "RPBE": [0.38, 1.38, -1.1, 1.3, 3.1], "log10_prefactor": 13.4}, {"step": "cyclo[CCH2CH2CHCHCH2CH2CH]* → cyclo[CCCH2CH2CHCHCH2CH2]* + H*", "rev-vdW-DF2": [-0.56, 0.07, 13.0, 13.1, 13.1], "r²SCAN+rVV10": [-0.59, 0.08, 13.0, 13.1, 13.1], "optB88-vdW": [-0.55, 0.08, 13.0, 13.1, 13.1], "RPBE": [-0.55, 0.06, 13.0, 13.1, 13.1], "bonds_at_the_saddle": "C–H 1.49 Å", "log10_prefactor": 13.7}, {"step": "cyclo[CCCH2CH2CHCHCH2CH2]* → cyclo[CCCH2CH2CHCHCH2CH]* + H*", "rev-vdW-DF2": [-0.34, 0.29, 11.2, 11.5, 11.8], "r²SCAN+rVV10": [-0.36, 0.3, 11.1, 11.4, 11.7], "optB88-vdW": [-0.2, 0.44, 9.6, 10.2, 10.7], "RPBE": [-0.14, 0.49, 9.1, 9.8, 10.3], "bonds_at_the_saddle": "C–H 1.57 Å", "log10_prefactor": 14.1}, {"step": "cyclo[CCCH2CH2CHCHCH2CH]* → cyclo[CCCH2CH2CCHCH2CH]* + H*", "rev-vdW-DF2": [-0.15, 0.31, 11.0, 11.4, 11.7], "r²SCAN+rVV10": [-0.15, 0.32, 10.8, 11.3, 11.6], "optB88-vdW": [-0.11, 0.34, 10.6, 11.1, 11.4], "RPBE": [-0.08, 0.37, 10.3, 10.9, 11.2], "bonds_at_the_saddle": "C–H 1.64 Å", "log10_prefactor": 14.1}, {"step": "cyclo[CCCH2CH2CCHCH2CH]* → cyclo[CCCH2CH2CCCH2CH]* + H*", "rev-vdW-DF2": [-0.38, 0.26, 11.3, 11.7, 11.9], "r²SCAN+rVV10": [-0.47, 0.22, 11.8, 12.1, 12.3], "optB88-vdW": [-0.32, 0.32, 10.7, 11.2, 11.5], "RPBE": [-0.32, 0.32, 10.8, 11.2, 11.5], "bonds_at_the_saddle": "C–H 1.50 Å", "log10_prefactor": 14.0}, {"step": "cyclo[CCCH2CH2CCCH2CH]* → CCH2CH2CCCH2CHC*", "rev-vdW-DF2": [-0.95, 0.44, 8.4, 9.2, 9.7], "r²SCAN+rVV10": [-1.05, 0.43, 8.5, 9.3, 9.8], "optB88-vdW": [-0.97, 0.46, 8.2, 9.0, 9.6], "RPBE": [-1.09, 0.41, 8.7, 9.4, 9.9], "bonds_at_the_saddle": "C–C 1.92 Å", "log10_prefactor": 13.0}, {"step": "CCH2CH2CCCH2CHC* → CCH2CH2CCCHCHC* + H*", "rev-vdW-DF2": [-0.16, 0.68, 7.8, 8.8, 9.5], "r²SCAN+rVV10": [-0.22, 0.69, 7.8, 8.8, 9.5], "optB88-vdW": [-0.06, 0.84, 6.2, 7.4, 8.4], "RPBE": [-0.02, 0.82, 6.4, 7.6, 8.5], "bonds_at_the_saddle": "C–H 1.55 Å", "log10_prefactor": 14.8}, {"step": "CCH2CH2CCCHCHC* → CCHCH2CCCHCHC* + H*", "rev-vdW-DF2": [-0.14, 0.5, 8.7, 9.5, 10.0], "r²SCAN+rVV10": [-0.2, 0.46, 9.1, 9.8, 10.3], "optB88-vdW": [-0.07, 0.58, 7.8, 8.8, 9.4], "RPBE": [0.02, 0.67, 6.9, 8.0, 8.7], "bonds_at_the_saddle": "C–H 1.56 Å", "log10_prefactor": 13.9}, {"step": "CCHCH2CCCHCHC* → CCH2CHC* + CCHCHC*", "rev-vdW-DF2": [-0.5, 0.86, 4.6, 6.2, 7.2], "r²SCAN+rVV10": [-0.59, 0.9, 4.2, 5.8, 6.9], "optB88-vdW": [-0.45, 0.92, 4.1, 5.7, 6.8], "RPBE": [-0.54, 0.88, 4.4, 6.0, 7.0], "bonds_at_the_saddle": "C–C 1.90 Å", "log10_prefactor": 13.7}, {"step": "CCH2CHC* → CCHCHC* + H*", "rev-vdW-DF2": [-0.41, 0.36, 10.3, 10.8, 11.1], "r²SCAN+rVV10": [-0.47, 0.34, 10.6, 11.0, 11.3], "optB88-vdW": [-0.33, 0.46, 9.3, 9.9, 10.4], "RPBE": [-0.29, 0.48, 9.1, 9.8, 10.3], "bonds_at_the_saddle": "C–H 1.50 Å", "log10_prefactor": 14.0}, {"step": "CH2CHCH2* → CH2CHCH* + H*", "rev-vdW-DF2": [-0.32, 0.31, 10.7, 11.1, 11.4], "r²SCAN+rVV10": [-0.4, 0.27, 11.1, 11.4, 11.7], "optB88-vdW": [-0.25, 0.38, 10.0, 10.5, 10.9], "RPBE": [-0.26, 0.36, 10.2, 10.7, 11.0], "bonds_at_the_saddle": "C–H 1.56 Å", "log10_prefactor": 13.8}, {"step": "CH2CHCH* → CH2CHC* + H*", "times": "2", "rev-vdW-DF2": [-0.35, 0.23, 11.4, 11.7, 11.9], "r²SCAN+rVV10": [-0.4, 0.23, 11.4, 11.7, 12.0], "optB88-vdW": [-0.33, 0.25, 11.2, 11.5, 11.8], "RPBE": [-0.34, 0.23, 11.4, 11.7, 11.9], "bonds_at_the_saddle": "C–H 1.57 Å", "log10_prefactor": 13.8}, {"step": "CH2CHC* → CHCHC* + H*", "times": "2", "rev-vdW-DF2": [-0.23, 0.33, 10.7, 11.1, 11.4], "r²SCAN+rVV10": [-0.26, 0.33, 10.7, 11.1, 11.4], "optB88-vdW": [-0.18, 0.38, 10.1, 10.7, 11.0], "RPBE": [-0.17, 0.38, 10.1, 10.7, 11.1], "bonds_at_the_saddle": "C–H 1.59 Å", "log10_prefactor": 14.0}, {"step": "CHCHC* → CCHC* + H*", "times": "2", "rev-vdW-DF2": [0.09, 0.65, 7.6, 8.6, 9.3], "r²SCAN+rVV10": [0.06, 0.66, 7.5, 8.5, 9.2], "optB88-vdW": [0.17, 0.73, 6.7, 7.9, 8.7], "RPBE": [0.14, 0.7, 7.0, 8.1, 8.9], "bonds_at_the_saddle": "C–H 1.67 Å", "log10_prefactor": 14.3}, {"step": "CCHC* → CHC* + C*", "times": "2", "rev-vdW-DF2": [-0.33, 0.91, 4.3, 5.9, 7.1], "r²SCAN+rVV10": [-0.47, 0.86, 4.7, 6.3, 7.4], "optB88-vdW": [-0.3, 0.95, 3.9, 5.6, 6.8], "RPBE": [-0.27, 0.96, 3.7, 5.5, 6.7], "bonds_at_the_saddle": "C–C 1.90 Å", "log10_prefactor": 13.9}, {"step": "CHC* → CH* + C*", "times": "2", "rev-vdW-DF2": [-0.3, 1.04, 2.1, 3.9, 5.3], "r²SCAN+rVV10": [-0.41, 1.07, 1.8, 3.7, 5.1], "optB88-vdW": [-0.32, 1.03, 2.2, 4.0, 5.4], "RPBE": [-0.26, 1.05, 2.0, 3.9, 5.2], "bonds_at_the_saddle": "C–C 2.12 Å", "log10_prefactor": 13.1}, {"step": "CH* → C* + H*", "times": "2", "rev-vdW-DF2": [0.05, 0.84, 5.2, 6.6, 7.6], "r²SCAN+rVV10": [-0.04, 0.82, 5.4, 6.8, 7.8], "optB88-vdW": [0.11, 0.9, 4.6, 6.1, 7.2], "RPBE": [0.12, 0.9, 4.7, 6.2, 7.2], "bonds_at_the_saddle": "C–H 1.62 Å", "log10_prefactor": 14.1}, {"step": "2 H* → H2*, with no saddle by assumption", "times": "9", "note": "Many starts of H2* fell apart as they relaxed on the learned potential PET-MAD, so the simulation lets it split and rejoin with no saddle, beside any path that has one. DFT didn't test that.", "reaction_energy_eV": {"rev-vdW-DF2": 0.71, "r²SCAN+rVV10": 0.77, "optB88-vdW": 0.67, "RPBE": 0.66}}, {"step": "H2* → H2(g)", "times": "9", "rev-vdW-DF2": [0.52, 0.52, 9.1, 9.9, 10.5], "r²SCAN+rVV10": [0.69, 0.69, 7.3, 8.5, 9.3], "optB88-vdW": [0.44, 0.44, 9.9, 10.6, 11.1], "RPBE": [0.28, 0.28, 11.6, 12.0, 12.3], "log10_prefactor": 14.5}, {"step": "Ru* → Ru(s)", "reaction_energy_eV": {"rev-vdW-DF2": -1.34, "r²SCAN+rVV10": -1.37, "optB88-vdW": -1.26, "RPBE": -1.24}}]}, {"dose": "N2O", "sum": "2 CCHCHC* + 28 N2O(g) + 6 C* → 14 CO2(g) + 2 H2(g) + 28 N2(g)", "steps": [{"step": "CCHCHC* → CHCHC* + C*", "times": "2", "rev-vdW-DF2": [0.28, 1.3, -0.4, 1.9, 3.6], "r²SCAN+rVV10": [0.14, 1.3, -0.4, 2.0, 3.6], "optB88-vdW": [0.3, 1.33, -0.7, 1.7, 3.4], "RPBE": [0.34, 1.35, -1.0, 1.5, 3.2], "bonds_at_the_saddle": "C–C 2.00 Å", "log10_prefactor": 13.4}, {"step": "N2O(g) → N2O*", "times": "28", "rev-vdW-DF2": [-1.25, 0.0, 5.1, 5.0, 5.0], "r²SCAN+rVV10": [-1.47, 0.0, 5.1, 5.0, 5.0], "optB88-vdW": [-1.22, 0.0, 5.1, 5.0, 5.0], "RPBE": [-0.2, 0.0, 3.6, 3.3, 3.1]}, {"step": "CHCHC* → CCHC* + H*", "times": "2", "values": "as above"}, {"step": "CCHC* → CHC* + C*", "times": "2", "values": "as above"}, {"step": "N2O* → N2* + O*", "times": "28", "rev-vdW-DF2": [-2.83, 0.04, 12.1, 12.2, 12.2], "r²SCAN+rVV10": [-2.99, 0.02, 12.3, 12.3, 12.4], "optB88-vdW": [-2.95, 0.04, 12.1, 12.2, 12.2], "RPBE": [-3.04, 0.08, 11.7, 11.9, 12.0], "bonds_at_the_saddle": "N–O 1.43 Å", "log10_prefactor": 12.6}, {"step": "CHC* → CH* + C*", "times": "2", "values": "as above"}, {"step": "N2* → N2(g)", "times": "28", "rev-vdW-DF2": [0.74, 0.74, 8.0, 9.2, 10.1], "r²SCAN+rVV10": [0.84, 0.84, 7.0, 8.4, 9.3], "optB88-vdW": [0.73, 0.73, 8.1, 9.3, 10.2], "RPBE": [0.31, 0.31, 12.6, 13.0, 13.1], "log10_prefactor": 15.8}, {"step": "CH* → C* + H*", "times": "2", "values": "as above"}, {"step": "C* + O* → CO*", "times": "14", "rev-vdW-DF2": [0.25, 2.28, -10.4, -6.1, -3.2], "r²SCAN+rVV10": [0.44, 2.51, -12.7, -8.1, -4.8], "optB88-vdW": [0.18, 2.3, -10.6, -6.3, -3.3], "RPBE": [-0.21, 2.21, -9.6, -5.5, -2.6], "bonds_at_the_saddle": "C–O 1.77 Å", "log10_prefactor": 13.9}, {"step": "CO* + O* → CO2*", "times": "14", "rev-vdW-DF2": [1.39, 1.67, -4.9, -1.8, 0.4], "r²SCAN+rVV10": [1.45, 1.85, -6.7, -3.3, -0.9], "optB88-vdW": [1.46, 1.68, -5.0, -1.9, 0.3], "RPBE": [1.5, 1.68, -4.9, -1.8, 0.3], "bonds_at_the_saddle": "O–C 1.69 Å", "log10_prefactor": 12.9}, {"step": "CO2* → CO2(g)", "times": "14", "rev-vdW-DF2": [0.5, 0.5, 10.9, 11.8, 12.4], "r²SCAN+rVV10": [0.74, 0.74, 8.3, 9.7, 10.6], "optB88-vdW": [0.45, 0.45, 11.4, 12.2, 12.8], "RPBE": [-0.37, 0.0, 13.0, 13.1, 13.1], "log10_prefactor": 16.2}, {"step": "2 H* → H2*, with no saddle by assumption", "times": "2", "values": "as above"}, {"step": "H2* → H2(g)", "times": "2", "values": "as above"}]}]}, "competing_reactions": {"fastest_steps_of_each_reactant_and_ligand": {"Ru(CH2CHCH2)2(cod)*": [{"step": "Ru(CH2CHCH2)2(cod)* → Ru(CH2CHCH2)(CH2CCH2)(cod)* + H*", "rev-vdW-DF2": [-2.12, 0.35, 11.9, 12.1, 12.3], "r²SCAN+rVV10": [-2.43, 0.32, 12.2, 12.4, 12.5], "optB88-vdW": [-1.65, 0.52, 10.1, 10.6, 11.0], "RPBE": [-0.76, 1.12, 3.8, 5.4, 6.5], "bonds_at_the_saddle": "C–H 1.38 Å", "log10_prefactor": 15.2}, {"step": "Ru(CH2CHCH2)2(cod)* → Ru(CH2CHCH2)(CH2CHCH)(cod)* + H*", "values": "as above"}, {"step": "Ru(CH2CHCH2)2(cod)* → Ru(CH2CHCH2)(cod)* + CH2CHCH2*", "note": "Its top isn't a converged saddle, but is held where a learned potential's was.", "rev-vdW-DF2": [-2.39, 0.43, 9.5, 10.2, 10.7], "r²SCAN+rVV10": [-2.73, 0.46, 9.3, 10.0, 10.5], "optB88-vdW": [-2.0, 0.44, 9.5, 10.2, 10.7], "RPBE": [-1.31, 0.44, 9.5, 10.2, 10.7], "log10_prefactor": 14.0}, {"step": "Ru(CH2CHCH2)2(cod)* → Ru(CH2CHCH2)2(cod)(g)", "rev-vdW-DF2": [1.47, 1.47, 1.4, 4.2, 6.1], "r²SCAN+rVV10": [1.88, 1.88, -3.0, 0.6, 3.0], "optB88-vdW": [1.45, 1.45, 1.6, 4.3, 6.2], "RPBE": [-0.48, 0.0, 13.0, 13.1, 13.1], "log10_prefactor": 17.1}], "N2O*": [{"step": "N2O* → NO* + N*", "rev-vdW-DF2": [-2.16, 0.07, 12.2, 12.3, 12.4], "r²SCAN+rVV10": [-2.24, 0.1, 11.9, 12.1, 12.2], "optB88-vdW": [-2.15, 0.07, 12.2, 12.4, 12.4], "RPBE": [-2.19, 0.05, 12.4, 12.5, 12.5], "bonds_at_the_saddle": "N–N 1.62 Å", "log10_prefactor": 12.9}, {"step": "N2O* → N2* + O*", "values": "as above"}, {"step": "N2O* → N2O(g)", "rev-vdW-DF2": [1.25, 1.25, 3.3, 5.6, 7.2], "r²SCAN+rVV10": [1.47, 1.47, 1.0, 3.7, 5.6], "optB88-vdW": [1.22, 1.22, 3.7, 5.9, 7.5], "RPBE": [0.2, 0.2, 13.0, 13.1, 13.1], "log10_prefactor": 16.6}], "CH2CHCH2*": [{"step": "CH2CHCH2* → CH2CHCH* + H*", "values": "as above"}, {"step": "CH2CHCH2* → CH2CCH2* + H*", "rev-vdW-DF2": [-0.11, 0.4, 9.6, 10.3, 10.7], "r²SCAN+rVV10": [-0.1, 0.45, 9.2, 9.9, 10.4], "optB88-vdW": [-0.12, 0.36, 10.1, 10.7, 11.1], "RPBE": [-0.14, 0.32, 10.5, 11.0, 11.3], "bonds_at_the_saddle": "C–H 1.62 Å", "log10_prefactor": 13.8}, {"step": "CH2CHCH2* + O* → CH2CHCH* + OH*", "rev-vdW-DF2": [0.41, 1.46, -1.2, 1.3, 3.1], "r²SCAN+rVV10": [0.41, 1.53, -2.0, 0.7, 2.5], "optB88-vdW": [0.45, 1.53, -1.9, 0.7, 2.6], "RPBE": [0.4, 1.48, -1.5, 1.1, 2.9], "bonds_at_the_saddle": "C–H 1.48 Å, H–O 1.28 Å", "log10_prefactor": 14.1}], "cod*": [{"step": "cod* → cyclo[CCH2CH2CHCHCH2CH2CH]* + H*", "rev-vdW-DF2": [-0.43, 0.15, 12.5, 12.6, 12.7], "r²SCAN+rVV10": [-0.47, 0.15, 12.5, 12.6, 12.7], "optB88-vdW": [-0.38, 0.2, 12.0, 12.2, 12.4], "RPBE": [-0.34, 0.22, 11.8, 12.0, 12.2], "bonds_at_the_saddle": "C–H 1.54 Å", "log10_prefactor": 14.0}, {"step": "cod* + O* → cyclo[CCH2CH2CHCHCH2CH2CH]* + OH*", "rev-vdW-DF2": [0.3, 1.26, 1.0, 3.1, 4.7], "r²SCAN+rVV10": [0.33, 1.35, -0.1, 2.3, 4.0], "optB88-vdW": [0.32, 1.28, 0.7, 2.9, 4.5], "RPBE": [0.33, 1.28, 0.7, 2.9, 4.5], "bonds_at_the_saddle": "C–H 1.47 Å, H–O 1.27 Å", "log10_prefactor": 14.2}, {"step": "cod* → cod(g)", "rev-vdW-DF2": [2.36, 2.36, -7.3, -2.7, 0.5], "r²SCAN+rVV10": [2.85, 2.85, -12.5, -7.0, -3.1], "optB88-vdW": [2.04, 2.04, -3.9, 0.2, 3.0], "RPBE": [0.11, 0.11, 13.0, 13.1, 13.1], "log10_prefactor": 18.1}]}, "the_precursor_alone": {"about": "One dose and purge of the precursor on the clean face at 400 °C, in rev-vdW-DF2's simulation.", "gases_given_off_less_taken_up_per_nm2": {"H2(g)": 9.4, "Ru(CH2CHCH2)2(cod)(g)": -1.2}, "left_on_each_nm2": {"CCHCHC*": 4.4}, "one_of_its_routes": "Ru(CH2CHCH2)2(cod)(g) → Ru(s) + 7/2 CCHCHC* + 15/2 H2(g)", "steps": [{"step": "Ru(CH2CHCH2)2(cod)(g) → Ru(CH2CHCH2)2(cod)*", "values": "as above"}, {"step": "Ru(CH2CHCH2)2(cod)* → Ru(CH2CHCH2)(CH2CCH2)(cod)* + H*", "times": "1/2", "values": "as above"}, {"step": "Ru(CH2CHCH2)2(cod)* → Ru(CH2CHCH2)(CH2CHCH)(cod)* + H*", "times": "1/2", "values": "as above"}, {"step": "Ru(CH2CHCH2)(CH2CCH2)(cod)* → Ru(CH2CHCH2)(cod)* + CH2CCH2*", "times": "1/2", "rev-vdW-DF2": [-0.38, 0.45, 7.4, 8.4, 9.1], "r²SCAN+rVV10": [-0.39, 0.52, 6.7, 7.8, 8.6], "optB88-vdW": [-0.46, 0.32, 8.9, 9.6, 10.1], "RPBE": [-0.69, 0.3, 9.0, 9.7, 10.2], "bonds_at_the_saddle": "Ru–C 3.10 Å", "log10_prefactor": 12.4}, {"step": "Ru(CH2CHCH2)(CH2CHCH)(cod)* → Ru(CH2CHCH2)(cod)* + CH2CHCH*", "times": "1/2", "values": "as above"}, {"step": "Ru(CH2CHCH2)(cod)* → Ru(cod)* + CH2CHCH2*", "values": "as above"}, {"step": "Ru(cod)* → Ru(cyclo[CCH2CH2CHCHCH2CH2CH])* + H*", "values": "as above"}, {"step": "Ru(cyclo[CCH2CH2CHCHCH2CH2CH])* → Ru* + cyclo[CCH2CH2CHCHCH2CH2CH]*", "values": "as above"}, {"step": "cyclo[CCH2CH2CHCHCH2CH2CH]* → cyclo[CCCH2CH2CHCHCH2CH2]* + H*", "values": "as above"}, {"step": "cyclo[CCCH2CH2CHCHCH2CH2]* → cyclo[CCCH2CH2CHCHCH2CH]* + H*", "values": "as above"}, {"step": "cyclo[CCCH2CH2CHCHCH2CH]* → cyclo[CCCH2CH2CCHCH2CH]* + H*", "values": "as above"}, {"step": "cyclo[CCCH2CH2CCHCH2CH]* → cyclo[CCCH2CH2CCCH2CH]* + H*", "values": "as above"}, {"step": "cyclo[CCCH2CH2CCCH2CH]* → CCH2CH2CCCH2CHC*", "values": "as above"}, {"step": "CCH2CH2CCCH2CHC* → CCH2CH2CCCHCHC* + H*", "values": "as above"}, {"step": "CCH2CH2CCCHCHC* → CCHCH2CCCHCHC* + H*", "values": "as above"}, {"step": "CCHCH2CCCHCHC* → CCH2CHC* + CCHCHC*", "values": "as above"}, {"step": "CCH2CHC* → CCHCHC* + H*", "values": "as above"}, {"step": "CH2CHCH2* → CH2CHCH* + H*", "values": "as above"}, {"step": "CH2CCH2* → CH2CCH* + H*", "times": "1/2", "rev-vdW-DF2": [-0.5, 0.41, 9.6, 10.2, 10.7], "r²SCAN+rVV10": [-0.56, 0.44, 9.4, 10.0, 10.5], "optB88-vdW": [-0.38, 0.46, 9.1, 9.8, 10.3], "RPBE": [-0.44, 0.44, 9.3, 10.0, 10.4], "bonds_at_the_saddle": "C–H 1.62 Å", "log10_prefactor": 13.8}, {"step": "CH2CHCH* → CH2CHC* + H*", "times": "3/2", "values": "as above"}, {"step": "CH2CCH* → CH2C* + CH*", "times": "1/2", "rev-vdW-DF2": [-0.5, 0.78, 4.8, 6.2, 7.2], "r²SCAN+rVV10": [-0.6, 0.8, 4.5, 6.0, 7.0], "optB88-vdW": [-0.54, 0.76, 5.0, 6.4, 7.4], "RPBE": [-0.48, 0.77, 4.9, 6.3, 7.3], "bonds_at_the_saddle": "C–C 2.04 Å", "log10_prefactor": 13.1}, {"step": "CH2CHC* → CHCHC* + H*", "times": "3/2", "values": "as above"}, {"step": "CH2C* → CHC* + H*", "times": "1/2", "rev-vdW-DF2": [-0.1, 0.81, 6.2, 7.5, 8.4], "r²SCAN+rVV10": [-0.18, 0.77, 6.6, 7.8, 8.7], "optB88-vdW": [0.03, 0.94, 4.8, 6.3, 7.4], "RPBE": [0.05, 0.93, 4.9, 6.4, 7.4], "bonds_at_the_saddle": "C–H 1.48 Å", "log10_prefactor": 14.6}, {"step": "CHC* → CH* + C*", "times": "1/2", "values": "as above"}, {"step": "CH* → C* + H*", "values": "as above"}, {"step": "CHCHC* + C* → CCHCHC*", "times": "3/2", "rev-vdW-DF2": [-0.28, 1.02, 2.0, 3.9, 5.3], "r²SCAN+rVV10": [-0.14, 1.16, 0.5, 2.7, 4.2], "optB88-vdW": [-0.3, 1.04, 1.8, 3.8, 5.1], "RPBE": [-0.34, 1.01, 2.1, 4.0, 5.4], "bonds_at_the_saddle": "C–C 2.00 Å", "log10_prefactor": 12.9}, {"step": "2 H* → H2*, with no saddle by assumption", "times": "15/2", "values": "as above"}, {"step": "H2* → H2(g)", "times": "15/2", "values": "as above"}, {"step": "Ru* → Ru(s)", "values": "as above"}]}, "by_thermodynamics": {"about": "Each reactant's most favourable overall reaction by itself or with the film, whatever its rate, among the calculated solids and this network's gases, by rev-vdW-DF2's free energy at 300 °C.", "Ru(CH2CHCH2)2(cod)": {"reaction": "Ru(CH2CHCH2)2(cod)(g) → Ru(s) + 17/2 C(s) + 11/2 CH4(g)", "electronic energy, and free energy at 200, 300 and 400 °C with each gas at 1 bar, in eV": {"rev-vdW-DF2": [-6.22, -9.61, -10.24, -10.86], "r²SCAN+rVV10": [-6.38, -9.77, -10.4, -11.01], "optB88-vdW": [-6.31, -9.7, -10.33, -10.94], "RPBE": [-6.24, -9.63, -10.26, -10.87]}, "agreement": "The functionals agree on the sign at 300 °C, where they differ by up to 0.16 eV, or 2% of its mean size."}, "N2O": {"reaction": "1/2 Ru(s) + N2O(g) → 1/2 RuO2(s) + N2(g)", "electronic energy, and free energy at 200, 300 and 400 °C with each gas at 1 bar, in eV": {"rev-vdW-DF2": [-2.04, -1.99, -1.97, -1.95], "r²SCAN+rVV10": [-2.28, -2.23, -2.21, -2.2], "optB88-vdW": [-2.26, -2.21, -2.19, -2.17], "RPBE": [-1.65, -1.6, -1.58, -1.56]}, "agreement": "The functionals agree on the sign at 300 °C, where they differ by up to 0.63 eV, or 32% of its mean size."}}, "decomposition_in_the_gas": {"method": "Single points in Gaussian bases in our DFT code, on PBE0-D3(BJ) structures, for the single steps that a search with the learned potential OrbMol-v2 found likeliest. Saddles have transition-state theory's rates, and bonds that break without one a ceiling, from rejoining at every collision. The rates are for 10 Pa of the vapour in 100 Pa of N2, and are forward ones alone, so less is lost where the products rejoin. Surfaces, chains and routes of several steps aren't counted, and can be far faster. Against 5 measured rates of silanes' and aluminium alkyls' eliminations at high pressure, the rates were off by a mean factor of 18.1 in ωB97M-V, 19.8 in PBE0-D3(BJ) and 86.0 in r²SCAN-D4. As free-energy barriers, in ωB97M-V, 8 differences between them of over 0.2 eV (0.68 on average) were 29% off, and 100% had the right sign. So ωB97M-V missed our pass mark (tenfold, with differences under 50% off and 85% right in sign). No transition metal's rate was checked, nor the slowing at low pressure. These rates aren't in the simulation.", "Ru(CH2CHCH2)2(cod)": {"fastest_at_400_°C": "Ru(CH2CHCH2)2(cod) → Ru(CH2CHCH2)2 + cod", "doubts": ["A cyclic diene can pass its hydrogens to the metal and on to another ligand, or lose them as H2, in several steps, which the total lacks.", "Some of these results are doubtful; see the notes after them."], "log10 of a ceiling on the calculated channels' forward rate per second at 200, 300 and 400 °C": {"ωB97M-V": [-3.5, 0.9, 3.9], "PBE0-D3(BJ)": [-3.3, 1.1, 4.2], "r²SCAN-D4": [-2.5, 1.7, 4.6], "ωB97M(2)": [-7.9, -2.9, 0.6], "CCSD(T)": [-6.0, -1.3, 2.0]}, "notes_on_the_results": {"doubts": ["ωB97M-V's energy of Ru(CH2CHCH2)2(cod) → Ru(CH2CHCH2)2 + cod is 29 kJ/mol below CCSD(T)'s 273 (both electronic), so the main value is unsure.", "The energy of Ru(CH2CHCH2)2(cod) → Ru(CH2CHCH2)2 + cod by ωB97M(2) lies 37 kJ/mol outside the other functionals' 244 to 254 (all electronic). Either side may be wrong."]}}, "N2O": {"fastest_at_400_°C": "N2O → N2 + O", "doubts": ["Some of these results are doubtful; see the notes after them."], "log10 of a ceiling on the calculated channels' forward rate per second at 200, 300 and 400 °C": {"ωB97M-V": [-8.2, -5.2, -3.2], "PBE0-D3(BJ)": [-12.3, -8.5, -5.9], "r²SCAN-D4": [-14.2, -10.2, -7.3], "ωB97M(2)": [-8.5, -5.5, -3.4], "CCSD(T)": [-7.4, -4.6, -2.6]}, "notes_on_the_results": {"doubts": ["The fastest channel, N2O → N2 + O, needs a change of spin, so its real rate may be lower by many powers of ten."]}}}}, "simulated_growth": {"about": "Simulated every 25 °C. Growth is the metal's atoms a nm² in the last cycle, and counts from 0.15. It's unlimited, as in chemical vapour deposition, if it's over 30 or if a dose of the precursor by itself still deposits over a quarter as much after 200 to 1,900 s of it, on the shared steps, which lack any traps or routes that this cycle's add. That deposit may then still be changing, by tenfold or more. What one reactant deposits otherwise is named at about that share, and etching is a net loss of the metal. Such rates assume an endless supply of gas. Self-limited growth needn't be saturated, since the cycle may clear the residues that stop a reactant by itself. A window is where growth is self-limited, the metal's share of the deposit is within 9 at.% of the film's, the precursor doesn't go on depositing with its residues, and no foreign solid is named. One is named only if it's favoured at the end of every dose (in unlimited growth, of the precursor's), among the elements and the incomplete set of compounds, nearly all binary, that were calculated. The face also has to hold over one atom a nm² of each of its foreign elements, even if only in whole ligands, so a solid may be favoured within a window too. Of several, the one that gains most for each of its atoms is named, though another may be more stable. Where the cycles swing, and no solid passes that test in all of them, one that passes it in over half of them is named. All four functionals put every checked deposition from a halide, a carbonyl or RuO4 too far uphill, by about half of its enthalpy's mean size, so a lack of growth, or etching, may be false even where they agree.", "doubt": "The precursor's carbon has no sink in the model's main runs, so any that stays shuts the face, and limits the growth by assumption. A lack of deposition by the precursor alone, or a window's upper end, is therefore no sign that it's stable. In the other limit, if its carbon can also become graphite with no barrier, which may be too easy, the precursor alone first goes on depositing at 350 °C in rev-vdW-DF2. Only bare C atoms and chains become graphite, so any other fragments can jam the face, and delay that by over 100 K. At 375 °C in optB88-vdW the cycles don't settle, but swing, and their mean is given. Such swings need the model's uniform layer, and may not be real. Whether rev-vdW-DF2 has a window rests on which adsorbates are assumed to crowd each other.", "rev-vdW-DF2": {"outcomes": {"50 to 275 °C": "no growth of Ru, with solid C favoured", "300 °C": "self-limited growth, with solid C favoured", "325 to 575 °C": "self-limited growth", "600 °C": "no growth of Ru", "625 to 650 °C": "etching"}, "°C": [100, 150, 200, 250, 300, 350, 400], "Ru in a cycle": [0, 0, 0, 0, 0.6, 1.3, 1.4], "Ru from the precursor alone, with no sink for its carbon": [0, 0, 0, 0, 0, 0, 0], "Ru from the precursor alone, if its residues can form solids, and its carbon graphite, with no barrier": [0.02, 0, 0, 0, 0, 2.2, 2.2], "C left in broken ligands by its first dose": [15, 17, 17, 18, 18, 18, 18], "at_275_°C_where_the_cycles_give_no_growth": {"left_on_each_nm2": {"O*": 14, "CCHCHC*": 4.4}, "most_limiting_step": "CCHCHC* → CHCHC* + C*, in the dose and purge of N2O. Its barrier on the bare face is 1.30 eV. Made ten times faster both ways, it raises the growth a few cycles later from 4.7e-05 to 0.00077, the most of 42 tried that pile up no residue. Over the last 20 of 200 more cycles the mean growth is 0.00071 with that haste, and 4.6e-05 without."}}, "r²SCAN+rVV10": {"outcomes": {"50 to 250 °C": "no growth of Ru, with solid C favoured", "275 to 300 °C": "no growth of Ru, with solid RuO2 favoured", "325 °C": "self-limited growth, with solid C favoured", "350 to 650 °C": "self-limited growth"}, "°C": [100, 150, 200, 250, 300, 350, 400], "Ru in a cycle": [0, 0, 0, 0, 0, 1.2, 1.3], "Ru from the precursor alone, with no sink for its carbon": [0, 0, 0, 0, 0, 0, 0], "Ru from the precursor alone, if its residues can form solids, and its carbon graphite, with no barrier": [0.0094, 0, 0, 0, 0, 0, 2.2], "C left in broken ligands by its first dose": [15, 17, 17, 17, 18, 18, 18], "at_300_°C_where_the_cycles_give_no_growth": {"left_on_each_nm2": {"O*": 16, "CCHCHC*": 4.4}, "most_limiting_step": "CCHCHC* → CHCHC* + C*, in the dose and purge of N2O. Its barrier on the bare face is 1.30 eV. Made ten times faster both ways, it raises the growth a few cycles later from 2.3e-05 to 0.00043, the most of 42 tried that pile up no residue. Over the last 20 of 200 more cycles the mean growth is 0.0004 with that haste, and 2.4e-05 without."}}, "optB88-vdW": {"outcomes": {"50 to 275 °C": "no growth of Ru, with solid C favoured", "300 °C": "self-limited growth, with solid C favoured", "325 to 375 °C": "no growth of Ru, with solid C favoured", "400 to 575 °C": "self-limited growth", "600 to 650 °C": "etching"}, "°C": [100, 150, 200, 250, 300, 350, 400], "Ru in a cycle": [0, 0, 0, 0, 0.26, 0, 1.4], "Ru from the precursor alone, with no sink for its carbon": [0, 0, 0, 0, 0, 0, 0], "Ru from the precursor alone, if its residues can form solids, and its carbon graphite, with no barrier": [0, 0, 0, 0, 0, 2.2, 2.3], "where_the_layer_swings_from_cycle_to_cycle_so_that_the_last_ones'_mean_is_given": "375 °C", "C left in broken ligands by its first dose": [16, 17, 17, 18, 18, 18, 18], "at_275_°C_where_the_cycles_give_no_growth": {"left_on_each_nm2": {"O*": 14, "CCHCHC*": 4.4}, "most_limiting_step": "CCHCHC* → CHCHC* + C*, in the dose and purge of N2O. Its barrier on the bare face is 1.33 eV. Made ten times faster both ways, it raises the growth a few cycles later from 0.0002 to 0.002, the most of 39 tried that pile up no residue. Over the last 20 of 200 more cycles the mean growth is 0.0021 with that haste, and 0.0002 without."}}, "RPBE": {"outcomes": {"50 to 500 °C": "no growth of Ru", "525 to 650 °C": "etching"}, "°C": [100, 150, 200, 250, 300, 350, 400], "Ru in a cycle": [0, 0, 0, 0, 0, 0, -0.012], "Ru from the precursor alone, with no sink for its carbon": [0, 0, 0, 0, 0, 0, 0], "Ru from the precursor alone, if its residues can form solids, and its carbon graphite, with no barrier": [0, 0, 0, 0, 0, 0, 0], "C left in broken ligands by its first dose": [0, 0, 0, 0, 0, 0, 0], "at_400_°C_where_the_cycles_give_no_growth": {"left_on_each_nm2": {"O*": 8.9}}}, "rev-vdW-DF2, if every adsorbate crowds every other": {"50 to 475 °C": "no growth of Ru, with solid C favoured", "500 to 525 °C": "self-limited growth, with solid C favoured", "550 to 650 °C": "etching"}}, "one_simulated_cycle": {"about": "Cycle 7 of rev-vdW-DF2's simulation at 375 °C, on each nm². Only the largest amounts are given.", "doses": [{"dose": "Ru(CH2CHCH2)2(cod)", "gases_given_off_less_taken_up": {"H2(g)": 11, "CO2(g)": 2.9, "CO(g)": 2.2, "Ru(CH2CHCH2)2(cod)(g)": -1.3, "HCN(g)": 0.45, "H2O(g)": 0.34}, "left_after_its_purge": {"O*": 5.3, "CCHCHC*": 2.8, "C*": 1.4}}, {"dose": "N2O", "gases_given_off_less_taken_up": {"N2O(g)": -34, "N2(g)": 33, "CO2(g)": 12, "H2(g)": 2.8, "NO(g)": 0.45, "CO(g)": 0.19, "H2O(g)": 0.061}, "left_after_its_purge": {"O*": 14, "CN*": 0.45}}]}, "simulated_window_up_to_400_°C": {"rev-vdW-DF2": "325 to 400 °C", "r²SCAN+rVV10": "350 to 400 °C", "optB88-vdW": "400 °C", "RPBE": "none", "agreement": "The functionals disagree on whether there is one.", "rev-vdW-DF2, if every adsorbate crowds every other": "none", "what the precursor's own deposition leaves of each window if its carbon can also become graphite with no barrier": {"rev-vdW-DF2": "325 °C", "r²SCAN+rVV10": "350 °C", "optB88-vdW": "none"}, "caveat": "Within rev-vdW-DF2's window, a long dose of the precursor by itself favours solid C. It might go on decomposing on that solid, which the model can't show, so a real window may end far lower.", "solids_within_a_cycle": "At 375 °C rev-vdW-DF2 favours solid C after Ru(CH2CHCH2)2(cod), by 0.53 eV an atom; and RuO2 after N2O, by 0.06 eV an atom. The model keeps such atoms on top, for another dose to remove, so a real film may be less pure, or that solid.", "self-limited growth, without the window's other conditions": {"rev-vdW-DF2": "300 to 400 °C", "r²SCAN+rVV10": "325 to 400 °C", "optB88-vdW": "300 and 400 °C", "RPBE": "none"}}}